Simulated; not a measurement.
{"formula": "Ba3Ti2MoO9", "space_group": "C2/m", "property": "refractive index and optical absorption", "method": {"name": "r²SCAN+U by independent particles, moved to HSE06's gap, without excitons, local fields, phonons or spin–orbit coupling", "program": "dft", "known_error": "We have no test on magnets, and in our tests on 54 other crystals with direct gaps over 1.2 eV, it missed the refractive index measured below the gap by 3% on average."}, "notes": ["Those differ slightly, which adds to the error of any difference between the runs, and can by itself fail a check.", "In a magnet one shift for all transitions is crude, and those within an ion's own shell, which colour many such crystals, are missing.", "The onsets share the error of HSE06's gap. In our one test on a magnet of a 4d or 5d metal HSE06's gap was about 2 eV wider than the measured one, and in 44 magnetic insulators of 3d metals it missed by 0.7 eV on average.", "The remaining notes are on the crystal's structure and ground state.", "The gap in r²SCAN+U may be too narrow, but a U on Mo or W can also open a gap in a crystal that is really a metal.", "r²SCAN+U can choose the wrong magnetic order, or give one to a crystal that really has none.", "With a U, an order of the d orbitals can distort a crystal far more than it really does."], "caution": "Some of these results are doubtful; see the notes after them.", "values": {"refractive_index_at_long_wavelengths": 2.48, "electronic_permittivity": 6.15, "refractive_index_at_589_nm": 3.22, "refractive_index_at_589_nm_by_polarisation": {"at 36° from a": 3.12, "along b": 3.15, "at 36° from c": 3.39}, "birefringence_at_long_wavelengths": 0.029, "birefringence_at_589_nm": 0.272, "abbe_number": null, "onset_of_direct_absorption_at_1_per_μm_eV": 2.14, "onset_above_band_gap_eV": 1.38, "onset_of_direct_absorption_at_10_per_μm_eV": 2.22, "direct_absorption_at_589_nm_per_μm": 0.26, "efficiency_of_an_ideal_solar_cell_0.5_μm_thick_by_direct_absorption_percent": 5.8}, "structure": {"cell": {"a": 9.897, "b": 5.672, "c": 6.98, "beta": 90.66}, "sites": [["Ba", "2a", 0, 0, 0], ["Ba", "4i", 0.3334, 0, 0.6683], ["Ti", "4i", 0.3314, 0, 0.1642], ["Mo", "2c", 0, 0, 0.5], ["O", "2b", 0, 0.5, 0], ["O", "4e", 0.25, 0.25, 0], ["O", "4i", 0.1735, 0, 0.3262], ["O", "8j", 0.0825, 0.2515, 0.6687]], "relaxed_in": "r²SCAN+U (U = 1.4 eV on Ti and 2.7 eV on Mo)", "starting_structure": "a calculated one from the Alexandria database"}, "ground_state": {"method": "r²SCAN+U", "program": "dft", "energy_above_hull_meV_per_atom": 4, "magnetic_order": "antiferromagnetic"}, "notes_on_the_results": {"notes": ["Every transition is moved up by 0.13 eV, which makes the least direct gap 0.78 eV, as in HSE06. That is also its band gap, to within 0.02 eV.", "The transition across r²SCAN+U's least direct gap is forbidden or nearly so: its Kane energy 2|p|²/m is under 0.01 eV. The first transition at that point whose mean Kane energy is 1 eV or more lies 1.54 eV higher.", "Direct absorption that is under 1 per μm, but can still matter in a thick piece, begins at the least direct gap of 0.78 eV.", "The polarisations' onsets lie close together: their spread, from where one reaches 1 per μm to where all do, is 0.05 eV.", "Up to 8 eV, the mean ε₂, smoothed, has peaks of 7.3 at 2.3 eV and 6.4 at 4.9 eV.", "Light of 589 nm lies above the direct gap, so the index there is the real part of a complex one, which we haven't tested and which can change fast with the wavelength. The mean index doesn't rise from 656 nm to 486, where it is 2.83 and 2.23, so it has no Abbe number.", "Sunlight (AM1.5G) offers 56.7 mA/cm² above the band gap of 0.76 eV, of which a film 500 nm thick on a mirror, with no reflection at its front, absorbs 14.1. With only the radiative loss of a perfect absorber with that gap, a film's efficiency would be 5.8%.", "Where absorption is strong near so narrow a direct gap, a small error in that gap changes the index greatly, even at long wavelengths. So the index, the permittivity and any birefringence may be far off.", "HSE06 can hold up moments and open a false gap in a compound of a 4d or 5d metal that is really a metal, as many ruthenates and molybdates are.", "The remaining notes are on the crystal's structure and ground state.", "The crystal's relaxation began in space group P-3m1 with 15 atoms in the primitive cell, and didn't keep that symmetry."]}, "run_times": {"this_property": ["HSE06 single point with band energies (30 atoms, 24 k-points, bands at 6 k-points, spin-polarised): 2.2 min on 16 vCPUs (AMD EPYC).", "PBEsol+U single point, 2 runs (30 atoms, 8 k-points, spin-polarised): 15 to 18 s each on 4 vCPUs (AMD EPYC).", "PBEsol+U search for the lowest filling of the orbitals (30 atoms, 8 k-points, spin-polarised, light settings): 1.9 min on 4 vCPUs (AMD EPYC).", "HSE06 single point with band energies (30 atoms, 24 k-points, bands at 6 k-points, spin-polarised): 19 min on 16 vCPUs (AMD EPYC).", "r²SCAN+U single point with independent-particle optics, 2 runs (30 atoms, 112 k-points, spin-polarised): 76 s (1 k-point for the optics, 98 empty bands) and 67 min (146 empty bands) on 16 vCPUs (AMD EPYC).", "Together these used 24 vCPU-hours."]}}